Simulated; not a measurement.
{"material": "amorphous Nd₀.₆Ga₀.₄O₀.₉₁N₀.₃₉ on InP", "family": "amorphous insulators on silicon, germanium and other cubic channels", "design": {"channel": "InP", "host": "Nd", "guest": "Ga", "share": 0.4, "nitrogen": 0.3}, "what": "one periodic stack of amorphous Nd₀.₆Ga₀.₄O₀.₉₁N₀.₃₉ and InP(001), with two interfaces", "formula": "Ga26In48Nd39N29O66P40", "method": "A stack is periodic, with two abrupt interfaces on InP(001), and has no native oxide, interlayer, hydrogen or fixed charge. Both of the channel's faces end in In. The insulator has just enough extra anions to take the electrons of the faces' cut bonds. The insulator was melted and quenched between the faces by the learned potential PET-MAD, with every mass set to 25 u, under restraints that keep the channel whole, its back bonds free of anions, the anions apart and the film unpolarised. Then r²SCAN relaxed it for up to about eight steps at one k-point, with the channel's inner planes held, and lined up the two sides by the potentials at their atoms. The insulator's edges are medians over 6 cells of the glass alone, which PET-MAD quenched and r²SCAN relaxed. They are from PBE0 with 1/ε∞ of exact exchange, in one snapshot of PET-MAD's zero-point and 300 K vibrations. The channel's edges are HSE06's at r²SCAN's lattice, with the valence edge raised as spin–orbit coupling raises r²SCAN's. The code is our DFT code, but for the channel's lattice and spin–orbit shift and the glass's ε∞, which are VASP's.", "check_against_measurements": {"summary": "This method failed its check, against internal photoemission from one group on 12 channels and photoemission from seven groups on silicon. Between channels, a change in the insulator's conduction edge over the channel's valence edge was 0.68 eV off (root mean square), where 0.5 was allowed and predicting no change gives 0.70. A change of insulator was 0.69 eV off for electrons, against 0.64, and 0.87 for holes, against 0.92. Without silica, both were about twice as far off as predicting no change. Against internal photoemission, the conduction edges of insulators other than silica lay 0.5 eV too low on silicon, on average, and 0.5 eV too high on germanium. Barriers for holes were 0.7 eV too high on average, and Al₂O₃'s and HfO₂'s on silicon 0.9 to 2.3 eV too high. Nine of the alloy channels weren't compared, SiGe among them. The channel's gap, which the barrier for electrons subtracts, is unchecked, as are the density, the permittivity and the bonds.", "properties": {}}, "known_limit": "Where our DFT code holds a lanthanide's 4f shell in the core, it uses pslibrary's PAW files with an added f projector. That projector was set by agreement with VASP, so a repeat in VASP isn't wholly independent.", "caveats": ["The potential feels no long-range field, and it sets where the ions near the interface end up, and so the interface's dipole. Melting eight pairs again in r²SCAN moved their mean barriers by up to 0.7 eV, and the standard errors leave that out.", "A stack has a gap if r²SCAN gives it over 0.3 eV at its one k-point. The others are averaged in, and the mean is unsound if they are the majority.", "The learned potential treated Nd as La. DFT has Nd with its 4f shell in the core, so the edges leave out any 4f levels.", "By our own rule, a cell is partly crystallised if its cations' strongest Bragg peak is over half a perfect crystal's. Glassy ones have 0.15 to 0.4 of it, and some lie between.", "The hybrid's gaps of these glasses can miss those of real films by about 2 eV either way. Silica's is 9.9 eV against a measured 8.9 (Afanas'ev and Stesmans, 2000)."], "this_stack": {"electron_barrier_ev": 1.068, "hole_barrier_ev": 1.169, "r2scan_gap_at_one_k_point_ev": 1.339}, "mean_of_all_stacks": {"electron_barrier_ev": 1.635, "hole_barrier_ev": 0.602, "percent_with_a_gap": 70.0}, "partly_crystallised": false, "strongest_bragg_peak_of_the_cations": 0.161, "mean_atom_of_the_channel_faces": {"bonds_to_insulator_anions": 2.188, "bonds_to_insulator_cations": 0.062, "bonds_along_the_face": 0.0, "share_with_under_four_bonds": 0.062}, "largest_force_left_ev_angstrom": 0.234, "quench_ps": 13.8, "structure_from_learned_potential": {"lattice_angstrom": [[11.81, 0.0, 0.0], [0.0, 11.81, 0.0], [0.0, 0.0, 35.943]], "sites_fractional": [["In", 0.0053, 0.9882, 0.4146], ["In", 0.2143, 0.2429, 0.4143], ["In", 0.9594, 0.4807, 0.4075], ["In", 0.2116, 0.6905, 0.4081], ["In", 0.5508, 0.0496, 0.4194], ["In", 0.7679, 0.2339, 0.402], ["In", 0.5778, 0.5058, 0.4173], ["In", 0.7609, 0.7577, 0.409], ["P", 0.114, 0.376, 0.3691], ["P", 0.3772, 0.1296, 0.3793], ["P", 0.1326, 0.8636, 0.373], ["P", 0.3913, 0.6091, 0.3741], ["P", 0.634, 0.3669, 0.3672], ["P", 0.893, 0.1071, 0.3661], ["P", 0.6187, 0.8835, 0.3738], ["P", 0.8657, 0.6267, 0.3659], ["In", 0.0012, 0.2493, 0.3267], ["In", 0.2567, 0.9998, 0.3321], ["In", 0.0013, 0.7513, 0.3284], ["In", 0.2535, 0.4994, 0.3298], ["In", 0.4926, 0.2473, 0.3301], ["In", 0.7471, 0.9955, 0.3285], ["In", 0.4957, 0.7477, 0.3307], ["In", 0.7471, 0.4984, 0.3259], ["P", 0.125, 0.125, 0.2875], ["P", 0.375, 0.375, 0.2875], ["P", 0.125, 0.625, 0.2875], ["P", 0.375, 0.875, 0.2875], ["P", 0.625, 0.125, 0.2875], ["P", 0.875, 0.375, 0.2875], ["P", 0.625, 0.625, 0.2875], ["P", 0.875, 0.875, 0.2875], ["In", 0.0, 0.0, 0.2464], ["In", 0.25, 0.25, 0.2464], ["In", 0.0, 0.5, 0.2464], ["In", 0.25, 0.75, 0.2464], ["In", 0.5, 0.0, 0.2464], ["In", 0.75, 0.25, 0.2464], ["In", 0.5, 0.5, 0.2464], ["In", 0.75, 0.75, 0.2464], ["P", 0.125, 0.375, 0.2054], ["P", 0.375, 0.125, 0.2054], ["P", 0.125, 0.875, 0.2054], ["P", 0.375, 0.625, 0.2054], ["P", 0.625, 0.375, 0.2054], ["P", 0.875, 0.125, 0.2054], ["P", 0.625, 0.875, 0.2054], ["P", 0.875, 0.625, 0.2054], ["In", 0.0, 0.25, 0.1643], ["In", 0.25, 0.0, 0.1643], ["In", 0.0, 0.75, 0.1643], ["In", 0.25, 0.5, 0.1643], ["In", 0.5, 0.25, 0.1643], ["In", 0.75, 0.0, 0.1643], ["In", 0.5, 0.75, 0.1643], ["In", 0.75, 0.5, 0.1643], ["P", 0.125, 0.125, 0.1232], ["P", 0.375, 0.375, 0.1232], ["P", 0.125, 0.625, 0.1232], ["P", 0.375, 0.875, 0.1232], ["P", 0.625, 0.125, 0.1232], ["P", 0.875, 0.375, 0.1232], ["P", 0.625, 0.625, 0.1232], ["P", 0.875, 0.875, 0.1232], ["In", 0.9989, 0.0017, 0.0811], ["In", 0.2431, 0.2577, 0.0813], ["In", 0.9995, 0.5042, 0.0808], ["In", 0.2416, 0.7561, 0.0829], ["In", 0.5076, 0.998, 0.0807], ["In", 0.748, 0.2473, 0.0794], ["In", 0.5018, 0.4956, 0.0819], ["In", 0.7539, 0.75, 0.0807], ["P", 0.1318, 0.3928, 0.0375], ["P", 0.3734, 0.13, 0.0399], ["P", 0.1076, 0.8647, 0.0384], ["P", 0.372, 0.6289, 0.0468], ["P", 0.6136, 0.3676, 0.0352], ["P", 0.877, 0.1241, 0.0375], ["P", 0.6401, 0.8813, 0.0368], ["P", 0.8918, 0.6422, 0.0382], ["In", 0.9996, 0.2667, 0.0019], ["In", 0.2582, 0.9775, 0.0081], ["In", 0.9998, 0.7643, 0.9767], ["In", 0.2492, 0.5528, 0.9942], ["In", 0.4382, 0.2824, 0.9936], ["In", 0.7924, 0.9731, 0.9875], ["In", 0.5053, 0.7366, 0.005], ["In", 0.7547, 0.511, 0.0078], ["O", 0.4977, 0.5271, 0.7238], ["O", 0.1539, 0.3094, 0.7255], ["O", 0.2384, 0.5367, 0.7341], ["Nd", 0.9126, 0.3037, 0.771], ["N", 0.3255, 0.4331, 0.6388], ["O", 0.6578, 0.2167, 0.7711], ["O", 0.0118, 0.8852, 0.7745], ["Nd", 0.499, 0.0956, 0.6715], ["O", 0.9886, 0.4883, 0.7572], ["Nd", 0.9923, 0.5105, 0.9349], ["O", 0.8419, 0.3703, 0.4327], ["O", 0.3368, 0.2078, 0.673], ["O", 0.6593, 0.0116, 0.8137], ["Nd", 0.3544, 0.382, 0.7067], ["Nd", 0.2858, 0.2685, 0.8125], ["Ga", 0.9057, 0.9648, 0.8998], ["O", 0.3586, 0.0822, 0.8142], ["N", 0.9451, 0.9394, 0.9531], ["Ga", 0.6925, 0.2399, 0.7203], ["O", 0.5449, 0.9405, 0.4705], ["O", 0.8763, 0.3511, 0.8905], ["Ga", 0.7211, 0.7185, 0.9471], ["Nd", 0.507, 0.5088, 0.9436], ["Ga", 0.4336, 0.7002, 0.5528], ["Nd", 0.1872, 0.1302, 0.7011], ["Nd", 0.4737, 0.7506, 0.4666], ["O", 0.6883, 0.1034, 0.9676], ["Nd", 0.1144, 0.9485, 0.6258], ["Nd", 0.0878, 0.5058, 0.8342], ["O", 0.0682, 0.3164, 0.814], ["N", 0.3343, 0.7868, 0.5198], ["Nd", 0.7513, 0.4746, 0.8663], ["N", 0.0453, 0.2065, 0.9469], ["O", 0.8829, 0.1379, 0.8073], ["Ga", 0.8003, 0.0661, 0.6845], ["O", 0.4905, 0.7718, 0.6758], ["O", 0.1542, 0.5527, 0.5172], ["Nd", 0.5828, 0.4027, 0.7772], ["Nd", 0.2914, 0.2195, 0.6055], ["Nd", 0.4645, 0.0629, 0.5232], ["O", 0.7744, 0.382, 0.8118], ["O", 0.8303, 0.3587, 0.5868], ["Ga", 0.6381, 0.8216, 0.5622], ["Nd", 0.9505, 0.7877, 0.5535], ["O", 0.7529, 0.058, 0.6355], ["Nd", 0.0134, 0.2139, 0.8696], ["Nd", 0.8691, 0.6991, 0.6479], ["O", 0.9647, 0.3067, 0.5109], ["Nd", 0.9217, 0.3563, 0.6438], ["Nd", 0.8208, 0.9537, 0.7829], ["N", 0.4876, 0.1066, 0.6037], ["Nd", 0.292, 0.7894, 0.9322], ["N", 0.3453, 0.4179, 0.9695], ["Ga", 0.8618, 0.7204, 0.8853], ["O", 0.8328, 0.224, 0.6932], ["Nd", 0.9629, 0.4684, 0.5415], ["O", 0.5683, 0.2806, 0.6905], ["O", 0.693, 0.6497, 0.7023], ["N", 0.9339, 0.8725, 0.6159], ["Nd", 0.831, 0.6185, 0.7477], ["N", 0.5503, 0.5745, 0.8173], ["O", 0.9358, 0.7385, 0.7106], ["Nd", 0.7143, 0.1873, 0.8386], ["Nd", 0.3208, 0.6299, 0.7824], ["N", 0.1331, 0.6485, 0.9591], ["Nd", 0.7872, 0.2445, 0.9406], ["O", 0.6648, 0.0734, 0.7125], ["Nd", 0.5002, 0.0765, 0.7731], ["O", 0.5464, 0.5933, 0.6258], ["Nd", 0.3303, 0.03, 0.8763], ["Ga", 0.2134, 0.6993, 0.4999], ["Ga", 0.5783, 0.7359, 0.7926], ["O", 0.8743, 0.396, 0.977], ["N", 0.2258, 0.3574, 0.4617], ["Nd", 0.0833, 0.8477, 0.8356], ["O", 0.68, 0.6726, 0.8907], ["O", 0.8595, 0.6907, 0.4986], ["O", 0.1346, 0.8212, 0.5754], ["O", 0.4091, 0.6649, 0.9585], ["O", 0.6404, 0.3533, 0.911], ["N", 0.3855, 0.5483, 0.5602], ["O", 0.7304, 0.7561, 0.7812], ["Ga", 0.1768, 0.4831, 0.6379], ["O", 0.7364, 0.408, 0.7317], ["Ga", 0.2394, 0.4744, 0.5564], ["O", 0.0816, 0.7847, 0.4972], ["O", 0.1142, 0.4786, 0.5906], ["O", 0.6891, 0.873, 0.9431], ["O", 0.1174, 0.4254, 0.8926], ["O", 0.1244, 0.1448, 0.6408], ["O", 0.3295, 0.9478, 0.648], ["Ga", 0.5465, 0.667, 0.8622], ["N", 0.8909, 0.8597, 0.442], ["O", 0.7972, 0.5047, 0.646], ["O", 0.8958, 0.9896, 0.7157], ["Ga", 0.1797, 0.5092, 0.4629], ["N", 0.7447, 0.9416, 0.5511], ["O", 0.2977, 0.4737, 0.8214], ["O", 0.2223, 0.2013, 0.8717], ["N", 0.4793, 0.8247, 0.5871], ["N", 0.7032, 0.779, 0.6127], ["O", 0.1574, 0.6809, 0.812], ["O", 0.3921, 0.8788, 0.9865], ["O", 0.8913, 0.6244, 0.5822], ["Nd", 0.7076, 0.5356, 0.5832], ["O", 0.5707, 0.4024, 0.4642], ["Ga", 0.1015, 0.466, 0.7211], ["O", 0.1042, 0.1176, 0.4408], ["O", 0.0534, 0.0196, 0.8877], ["Nd", 0.3306, 0.851, 0.7043], ["Ga", 0.2497, 0.8833, 0.5493], ["Nd", 0.744, 0.9597, 0.4818], ["Ga", 0.7108, 0.6292, 0.495], ["Ga", 0.4382, 0.4881, 0.6061], ["O", 0.434, 0.5815, 0.8852], ["Nd", 0.5159, 0.0177, 0.9602], ["Nd", 0.7361, 0.3156, 0.4871], ["N", 0.874, 0.6813, 0.9362], ["Nd", 0.64, 0.9241, 0.8774], ["N", 0.6967, 0.1282, 0.446], ["N", 0.0578, 0.6011, 0.439], ["O", 0.2158, 0.9928, 0.9499], ["Nd", 0.408, 0.356, 0.4994], ["O", 0.7521, 0.4927, 0.5192], ["O", 0.4195, 0.2812, 0.7625], ["Ga", 0.9739, 0.7299, 0.4628], ["O", 0.2388, 0.86, 0.8705], ["N", 0.0568, 0.4845, 0.6705], ["N", 0.2871, 0.0246, 0.5665], ["Nd", 0.2334, 0.2973, 0.9295], ["Ga", 0.4047, 0.9657, 0.6017], ["N", 0.8706, 0.8591, 0.8615], ["N", 0.4838, 0.322, 0.8479], ["O", 0.5676, 0.385, 0.6039], ["N", 0.6501, 0.6522, 0.4451], ["N", 0.2603, 0.3183, 0.5478], ["Ga", 0.7868, 0.9285, 0.6058], ["O", 0.1325, 0.9157, 0.696], ["O", 0.3627, 0.1697, 0.4899], ["Ga", 0.5454, 0.6853, 0.7165], ["O", 0.376, 0.0244, 0.7226], ["Ga", 0.4383, 0.473, 0.8469], ["O", 0.457, 0.9131, 0.9089], ["Ga", 0.5531, 0.7522, 0.6296], ["Nd", 0.1391, 0.2161, 0.5014], ["Nd", 0.6289, 0.4675, 0.6751], ["O", 0.9206, 0.5917, 0.8619], ["Ga", 0.069, 0.0466, 0.9431], ["O", 0.5914, 0.2214, 0.5285], ["Ga", 0.0042, 0.8741, 0.7227], ["N", 0.4697, 0.7646, 0.7549], ["N", 0.6402, 0.6234, 0.9781], ["Nd", 0.653, 0.2126, 0.5889], ["N", 0.2922, 0.6345, 0.4585], ["N", 0.4268, 0.2009, 0.9373], ["Ga", 0.515, 0.2537, 0.8961], ["N", 0.5931, 0.7068, 0.5262], ["O", 0.5746, 0.1112, 0.8813], ["O", 0.5335, 0.804, 0.8381], ["O", 0.8255, 0.1014, 0.8901]]}, "structure_after_r2scan": {"lattice_angstrom": [[11.81, 0.0, 0.0], [0.0, 11.81, 0.0], [0.0, 0.0, 35.943]], "sites_fractional": [["In", 0.0045, 0.9852, 0.4175], ["In", 0.2115, 0.2391, 0.4155], ["In", 0.9582, 0.4803, 0.4099], ["In", 0.2166, 0.6888, 0.4105], ["In", 0.5512, 0.0535, 0.4238], ["In", 0.769, 0.2325, 0.4052], ["In", 0.5817, 0.5057, 0.4213], ["In", 0.7602, 0.7586, 0.4126], ["P", 0.1119, 0.3745, 0.3705], ["P", 0.377, 0.1288, 0.3809], ["P", 0.1327, 0.8618, 0.3753], ["P", 0.3924, 0.6067, 0.3752], ["P", 0.6339, 0.3662, 0.3699], ["P", 0.8936, 0.1058, 0.3683], ["P", 0.6187, 0.8858, 0.3766], ["P", 0.8637, 0.6266, 0.368], ["In", 0.9998, 0.2478, 0.3275], ["In", 0.2558, 0.9984, 0.333], ["In", 0.0008, 0.7504, 0.3296], ["In", 0.2534, 0.4986, 0.3307], ["In", 0.4924, 0.2476, 0.3311], ["In", 0.747, 0.9953, 0.3298], ["In", 0.4962, 0.7484, 0.332], ["In", 0.746, 0.4973, 0.327], ["P", 0.125, 0.125, 0.2875], ["P", 0.375, 0.375, 0.2875], ["P", 0.125, 0.625, 0.2875], ["P", 0.375, 0.875, 0.2875], ["P", 0.625, 0.125, 0.2875], ["P", 0.875, 0.375, 0.2875], ["P", 0.625, 0.625, 0.2875], ["P", 0.875, 0.875, 0.2875], ["In", 0.0, 0.0, 0.2464], ["In", 0.25, 0.25, 0.2464], ["In", 0.0, 0.5, 0.2464], ["In", 0.25, 0.75, 0.2464], ["In", 0.5, 0.0, 0.2464], ["In", 0.75, 0.25, 0.2464], ["In", 0.5, 0.5, 0.2464], ["In", 0.75, 0.75, 0.2464], ["P", 0.125, 0.375, 0.2054], ["P", 0.375, 0.125, 0.2054], ["P", 0.125, 0.875, 0.2054], ["P", 0.375, 0.625, 0.2054], ["P", 0.625, 0.375, 0.2054], ["P", 0.875, 0.125, 0.2054], ["P", 0.625, 0.875, 0.2054], ["P", 0.875, 0.625, 0.2054], ["In", 0.0, 0.25, 0.1643], ["In", 0.25, 0.0, 0.1643], ["In", 0.0, 0.75, 0.1643], ["In", 0.25, 0.5, 0.1643], ["In", 0.5, 0.25, 0.1643], ["In", 0.75, 0.0, 0.1643], ["In", 0.5, 0.75, 0.1643], ["In", 0.75, 0.5, 0.1643], ["P", 0.125, 0.125, 0.1232], ["P", 0.375, 0.375, 0.1232], ["P", 0.125, 0.625, 0.1232], ["P", 0.375, 0.875, 0.1232], ["P", 0.625, 0.125, 0.1232], ["P", 0.875, 0.375, 0.1232], ["P", 0.625, 0.625, 0.1232], ["P", 0.875, 0.875, 0.1232], ["In", 0.9969, 0.0046, 0.0805], ["In", 0.2406, 0.2597, 0.0809], ["In", 0.9957, 0.5057, 0.0808], ["In", 0.2422, 0.7558, 0.0825], ["In", 0.507, 0.9998, 0.0797], ["In", 0.746, 0.2477, 0.0783], ["In", 0.4991, 0.4987, 0.0809], ["In", 0.7521, 0.7501, 0.0799], ["P", 0.1224, 0.3912, 0.0371], ["P", 0.3721, 0.1353, 0.039], ["P", 0.1067, 0.8662, 0.0387], ["P", 0.3716, 0.633, 0.0442], ["P", 0.608, 0.3675, 0.0349], ["P", 0.8737, 0.1233, 0.0362], ["P", 0.6378, 0.8806, 0.0364], ["P", 0.8875, 0.6393, 0.0372], ["In", 0.9882, 0.2689, 0.9984], ["In", 0.2552, 0.9834, 0.0079], ["In", 0.9934, 0.7692, 0.9787], ["In", 0.2354, 0.5485, 0.9965], ["In", 0.4288, 0.2896, 0.9918], ["In", 0.7822, 0.9729, 0.9864], ["In", 0.5018, 0.7457, 0.0014], ["In", 0.748, 0.5084, 0.0055], ["O", 0.4939, 0.5155, 0.7257], ["O", 0.171, 0.2846, 0.7378], ["O", 0.239, 0.5135, 0.7395], ["Nd", 0.8946, 0.3056, 0.7727], ["N", 0.3376, 0.4262, 0.6424], ["O", 0.6641, 0.2191, 0.7719], ["O", 0.0096, 0.8781, 0.7773], ["Nd", 0.4935, 0.0979, 0.6737], ["O", 0.9802, 0.4768, 0.7552], ["Nd", 0.9872, 0.5231, 0.9377], ["O", 0.84, 0.3703, 0.4359], ["O", 0.3349, 0.2057, 0.6739], ["O", 0.651, 0.0152, 0.8162], ["Nd", 0.3571, 0.3722, 0.7095], ["Nd", 0.2556, 0.2642, 0.8057], ["Ga", 0.9093, 0.9476, 0.899], ["O", 0.3455, 0.0895, 0.8156], ["N", 0.9422, 0.9378, 0.953], ["Ga", 0.6877, 0.24, 0.7206], ["O", 0.5483, 0.9353, 0.4769], ["O", 0.8406, 0.3084, 0.8787], ["Ga", 0.7152, 0.7182, 0.946], ["Nd", 0.4973, 0.5158, 0.9453], ["Ga", 0.4374, 0.6907, 0.5568], ["Nd", 0.1929, 0.122, 0.7014], ["Nd", 0.4801, 0.7472, 0.4732], ["O", 0.6779, 0.1053, 0.9698], ["Nd", 0.1183, 0.9356, 0.6305], ["Nd", 0.0765, 0.4941, 0.8391], ["O", 0.0544, 0.3156, 0.8145], ["N", 0.3374, 0.7772, 0.5243], ["Nd", 0.7336, 0.4634, 0.8678], ["N", 0.0389, 0.2064, 0.9439], ["O", 0.8848, 0.1327, 0.8089], ["Ga", 0.7973, 0.0615, 0.6879], ["O", 0.4754, 0.7558, 0.6782], ["O", 0.1541, 0.5426, 0.5199], ["Nd", 0.5855, 0.404, 0.7778], ["Nd", 0.2926, 0.2023, 0.6062], ["Nd", 0.474, 0.0652, 0.5263], ["O", 0.7696, 0.4011, 0.8088], ["O", 0.8391, 0.3611, 0.5914], ["Ga", 0.6427, 0.8161, 0.5663], ["Nd", 0.9531, 0.7843, 0.557], ["O", 0.761, 0.0634, 0.6372], ["Nd", 0.9992, 0.1935, 0.8659], ["Nd", 0.8582, 0.7051, 0.6494], ["O", 0.963, 0.3051, 0.5139], ["Nd", 0.9103, 0.3554, 0.6512], ["Nd", 0.8196, 0.9455, 0.7893], ["N", 0.4924, 0.1051, 0.6066], ["Nd", 0.2763, 0.7948, 0.9351], ["N", 0.3323, 0.4227, 0.9683], ["Ga", 0.8539, 0.7086, 0.885], ["O", 0.8353, 0.2185, 0.6978], ["Nd", 0.9634, 0.4639, 0.5478], ["O", 0.562, 0.2826, 0.6918], ["O", 0.6806, 0.6456, 0.7049], ["N", 0.9367, 0.8713, 0.6198], ["Nd", 0.8234, 0.6139, 0.7467], ["N", 0.5408, 0.5746, 0.8159], ["O", 0.933, 0.7321, 0.7113], ["Nd", 0.7148, 0.1914, 0.8384], ["Nd", 0.317, 0.611, 0.7864], ["N", 0.1311, 0.6568, 0.9605], ["Nd", 0.7746, 0.2329, 0.9357], ["O", 0.6563, 0.0761, 0.7119], ["Nd", 0.4946, 0.0939, 0.7767], ["O", 0.5524, 0.5898, 0.6263], ["Nd", 0.2969, 0.0308, 0.8758], ["Ga", 0.2156, 0.6932, 0.5037], ["Ga", 0.5727, 0.7341, 0.7935], ["O", 0.8676, 0.3936, 0.9717], ["N", 0.2226, 0.355, 0.4629], ["Nd", 0.0799, 0.8285, 0.8361], ["O", 0.6847, 0.6598, 0.8903], ["O", 0.8654, 0.683, 0.5036], ["O", 0.1375, 0.8235, 0.5782], ["O", 0.4181, 0.6869, 0.9515], ["O", 0.6345, 0.3729, 0.9201], ["N", 0.3888, 0.5372, 0.5623], ["O", 0.7262, 0.7534, 0.781], ["Ga", 0.1853, 0.4598, 0.6402], ["O", 0.7337, 0.4054, 0.7303], ["Ga", 0.2421, 0.4643, 0.5586], ["O", 0.0828, 0.7782, 0.502], ["O", 0.1199, 0.4726, 0.5935], ["O", 0.6825, 0.8728, 0.9404], ["O", 0.1101, 0.4364, 0.8973], ["O", 0.1325, 0.1257, 0.6408], ["O", 0.3389, 0.9491, 0.6519], ["Ga", 0.5478, 0.6616, 0.8627], ["N", 0.89, 0.858, 0.4468], ["O", 0.7971, 0.5085, 0.651], ["O", 0.8802, 0.9762, 0.7209], ["Ga", 0.1784, 0.5082, 0.4652], ["N", 0.7575, 0.9283, 0.5534], ["O", 0.3008, 0.4502, 0.8248], ["O", 0.2064, 0.2098, 0.8687], ["N", 0.4822, 0.8188, 0.5901], ["N", 0.7004, 0.7876, 0.6188], ["O", 0.1528, 0.6609, 0.8155], ["O", 0.3891, 0.8904, 0.9844], ["O", 0.891, 0.6254, 0.5865], ["Nd", 0.7134, 0.5274, 0.587], ["O", 0.5706, 0.404, 0.4689], ["Ga", 0.1053, 0.4394, 0.7264], ["O", 0.1028, 0.1168, 0.4445], ["O", 0.0582, 0.0109, 0.8865], ["Nd", 0.3347, 0.855, 0.7086], ["Ga", 0.2558, 0.8802, 0.5522], ["Nd", 0.7453, 0.9605, 0.4855], ["Ga", 0.7161, 0.6236, 0.4996], ["Ga", 0.4447, 0.4788, 0.608], ["O", 0.4451, 0.5634, 0.8852], ["Nd", 0.5022, 0.0359, 0.957], ["Nd", 0.7358, 0.315, 0.49], ["N", 0.8712, 0.6877, 0.9374], ["Nd", 0.6327, 0.9394, 0.8788], ["N", 0.6974, 0.13, 0.4499], ["N", 0.0585, 0.6, 0.4415], ["O", 0.2114, 0.9973, 0.9494], ["Nd", 0.3985, 0.351, 0.4975], ["O", 0.7581, 0.4863, 0.5242], ["O", 0.4231, 0.2807, 0.7656], ["Ga", 0.9751, 0.7261, 0.4669], ["O", 0.2325, 0.8487, 0.8732], ["N", 0.0742, 0.4359, 0.6749], ["N", 0.3, 0.0205, 0.5684], ["Nd", 0.2202, 0.2999, 0.9265], ["Ga", 0.4123, 0.9612, 0.6045], ["N", 0.8815, 0.843, 0.8593], ["N", 0.5364, 0.3286, 0.8477], ["O", 0.5816, 0.3821, 0.609], ["N", 0.6534, 0.6512, 0.4501], ["N", 0.2621, 0.3074, 0.5493], ["Ga", 0.7918, 0.9302, 0.6084], ["O", 0.132, 0.9111, 0.7002], ["O", 0.3839, 0.1678, 0.4878], ["Ga", 0.5316, 0.6748, 0.7193], ["O", 0.38, 0.0289, 0.7264], ["Ga", 0.4466, 0.459, 0.8462], ["O", 0.4534, 0.9521, 0.9031], ["Ga", 0.5511, 0.748, 0.6334], ["Nd", 0.1306, 0.2234, 0.502], ["Nd", 0.6233, 0.4678, 0.6764], ["O", 0.9138, 0.569, 0.8687], ["Ga", 0.0629, 0.0475, 0.9425], ["O", 0.6177, 0.2045, 0.5331], ["Ga", 0.9984, 0.8684, 0.7255], ["N", 0.4544, 0.7543, 0.7575], ["N", 0.6353, 0.6252, 0.9781], ["Nd", 0.6587, 0.2091, 0.5935], ["N", 0.2941, 0.6326, 0.4616], ["N", 0.4178, 0.2119, 0.9344], ["Ga", 0.5241, 0.2649, 0.898], ["N", 0.5976, 0.6975, 0.5315], ["O", 0.6156, 0.1368, 0.892], ["O", 0.5455, 0.801, 0.8406], ["O", 0.8281, 0.0784, 0.8889]]}, "definitions": "The barrier for holes is the channel's valence edge less the insulator's, and that for electrons is the insulator's conduction edge less the channel's. By our own rule, the glass's valence edge passes over one filled level for every 20 anions, which in oxides usually puts it 0.2 to 0.7 eV under the highest, and with nitrogen can put it further. Its conduction edge passes over up to as many empty levels that are spread over fewer than ten atoms.", "run_times": ["r²SCAN and HSE06 on the channel's crystal in our DFT code (8 atoms): 28 s on 16 vCPUs (AMD EPYC).", "melt, quench and vibrations of the glass with PET-MAD, 6 runs (104 atoms): 2,461 to 2,676 s each on 4 vCPUs (AMD EPYC).", "r²SCAN relaxation of the glass in our DFT code, 6 runs (104 atoms): 137 to 1,265 s each on 16 vCPUs (AMD EPYC, Intel Xeon).", "levels of the glass in our DFT code, once with HSE06 and twice with dielectric-dependent PBE0, 6 runs (104 atoms): 295 to 627 s each on 16 vCPUs (AMD EPYC, Intel Xeon).", "melt and quench of the insulator on the channel with PET-MAD, 10 runs (248 atoms): 745 to 1,504 s each on 16 vCPUs (AMD EPYC, Intel Xeon).", "r²SCAN relaxation of the stack in our DFT code, 10 runs (248 atoms): 373 to 934 s each on 16 vCPUs (AMD EPYC, Intel Xeon)."]}